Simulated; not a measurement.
{"formula": "FrYSiS4", "space_group": "P2_12_12_1", "property": "electric field gradients and quadrupole couplings", "method": {"name": "r²SCAN+rVV10", "program": "dft", "known_error": "In our tests on 74 crystals, 83 quadrupole couplings of various elements lay typically 10% from the measured ones, and within 25% four times in five, though small ones can be far off."}, "notes": ["The gradients are for atoms at rest. Vzz is the tensor's principal value of largest size. A coupling is the size of eQVzz/h, for the isotope's tabulated quadrupole moment Q (Stone, IAEA, INDC(NDS)-0833, 2021). A site's number counts its element's sites in the structure's order.", "We haven't compared a gradient at Fr with measurement, so the known error doesn't cover it.", "The values leave out spin–orbit coupling.", "The remaining notes are on the crystal's structure and ground state.", "Nearly all the compounds of Fr from which the hull is built are copies of like elements' compounds, so a missing competing phase is likelier than usual.", "The gap in r²SCAN+rVV10 is typically 20 to 30% too narrow, by our tests."], "caution": "Some of these results are doubtful; see the notes after them.", "values": {"sites": {"Fr": {"Vzz_1e21_V_per_m2": 17.0, "asymmetry": 0.32}, "Y": {"Vzz_1e21_V_per_m2": -3.77, "asymmetry": 0.98}, "Si": {"Vzz_1e21_V_per_m2": -1.1, "asymmetry": 0.61}, "S1": {"Vzz_1e21_V_per_m2": 10.0, "asymmetry": 0.45, "Vzz_axis": "towards a neighbouring Si", "isotope": "33S", "quadrupole_coupling_size_MHz": 16.8, "highest_NQR_line_MHz": 8.7}, "S2": {"Vzz_1e21_V_per_m2": 8.35, "asymmetry": 0.24, "Vzz_axis": "towards a neighbouring Si", "isotope": "33S", "quadrupole_coupling_size_MHz": 14.0, "highest_NQR_line_MHz": 7.07}, "S3": {"Vzz_1e21_V_per_m2": 8.99, "asymmetry": 0.07, "Vzz_axis": "towards a neighbouring Si", "isotope": "33S", "quadrupole_coupling_size_MHz": 15.1, "highest_NQR_line_MHz": 7.55}, "S4": {"Vzz_1e21_V_per_m2": 8.47, "asymmetry": 0.38, "Vzz_axis": "towards a neighbouring Si", "isotope": "33S", "quadrupole_coupling_size_MHz": 14.2, "highest_NQR_line_MHz": 7.28}}}, "structure": {"cell": {"a": 6.313, "b": 6.692, "c": 17.888}, "sites": [["Fr", "4a", -0.0051, 0.0109, 0.4689], ["Y", "4a", 0.208, 0.0173, 0.7286], ["Si", "4a", 0.2105, 0.5213, 0.3318], ["S", "4a", 0.0553, 0.0161, 0.0978], ["S", "4a", 0.0663, 0.2466, 0.8523], ["S", "4a", 0.1036, 0.7435, 0.8431], ["S", "4a", 0.1092, 0.575, 0.2206]], "relaxed_in": "r²SCAN+rVV10", "starting_structure": "a guess, made by putting other elements into another crystal's structure, with its cell estimated from like compounds, by learned potentials and a fit to DFT's volumes"}, "ground_state": {"method": "r²SCAN+rVV10", "program": "dft", "energy_above_hull_meV_per_atom": 0, "magnetic_order": "none"}, "notes_on_the_results": {"notes": ["By Löwdin's projections, S1's p orbital along the axis of Vzz holds 1.40 electrons, and the two across it 1.74 each on average; S3's p orbital along the axis of Vzz holds 1.39 electrons, and the two across it 1.69 each on average; S4's p orbital along the axis of Vzz holds 1.41 electrons, and the two across it 1.68 each on average. These counts move charge from anions to cations, so they compare only between sites with like neighbours, and to about 0.03 electron. In our tests such counts followed large changes of a gradient, but not always those of about 10%.", "Where the asymmetry is near 1, Vzz's sign and axis say little."]}, "run_times": {"this_property": ["r²SCAN+rVV10 single point with electric field gradients (28 atoms, 60 k-points): 42 s on 16 vCPUs (Intel Xeon).", "r²SCAN+rVV10 single point (28 atoms, 60 k-points): 76 s on 16 vCPUs (Intel Xeon).", "Together these used 31 vCPU-minutes."]}}